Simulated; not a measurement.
{"formula": "Tl4OSe", "space_group": "P2_1/m", "property": "Bader charges", "method": {"name": "r²SCAN+rVV10, with Bader's analysis of the density", "program": "our DFT code", "known_error": "In our tests on over 100 crystals, our DFT code's and VASP's mean charges of an element differed by 0.01 e in the median, and by about 0.3 e at most, in perchlorates, where our DFT code's match a calculation with all the electrons."}, "notes": ["A Bader charge is not an oxidation state: in a salt it's usually smaller, and in an alloy it also counts how the atoms share the space.", "Our own script averages the atoms' charges, and gives any maximum of the density on a bond between two like atoms of a non-metal or metalloid to those atoms.", "The values leave out spin–orbit coupling."], "caution": "The crystal's structure or ground state is in some doubt; see the notes after the results.", "values": {"mean_charges_e": {"Tl": 0.51, "O": -1.17, "Se": -0.89}, "mean_basin_volumes_Å3": {"Tl": 31.3, "O": 14.9, "Se": 31.6}}, "structure": {"cell": {"a": 7.154, "b": 6.87, "c": 7.027, "beta": 95.52}, "sites": [["Tl", "2e", 0.0746, 0.25, 0.3985], ["Tl", "2e", 0.8579, 0.25, 0.8835], ["Tl", "4f", 0.4058, 0.4986, 0.725], ["O", "2e", 0.8016, 0.25, 0.2016], ["Se", "2e", 0.2762, 0.25, 0.053]], "relaxed_in": "r²SCAN+rVV10", "starting_structure": "a calculated one from the Alexandria database"}, "ground_state": {"method": "r²SCAN+rVV10", "program": "our DFT code", "energy_above_hull_meV_per_atom": 48, "magnetic_order": "none"}, "notes_on_the_results": {"notes": ["The remaining notes are on the crystal's structure and ground state.", "In r²SCAN+rVV10, a gap as narrow as this crystal's is often half the real one, or less."]}, "run_times": {"this_property": ["Our DFT code, r²SCAN+rVV10 single point with Bader charges (12 atoms, 120 k-points): 7 s on 16 vCPUs (AMD EPYC)."]}}